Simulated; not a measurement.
{"formula": "LaMn2C2", "space_group": "Fddd", "property": "optical response and colour of a metal", "method": {"name": "r²SCAN", "program": "dft", "known_error": "In our tests on 21 metals, its reflectance near 633 nm missed the measured one by 4 percentage points in the median, but by 19 to 28 in copper, TiN and AuAl₂, and in an earlier test by 38 in VN."}, "notes": ["The spectrum is that of independent particles, without local fields or spin–orbit coupling. The free electrons' damping isn't calculated, but taken as 0.1 eV. The transitions between bands are smeared by 0.1 eV, and their lifetimes, which would smooth peaks and dips, are left out.", "A reflectance is a flat surface's at normal incidence, and the colour is that of its mirror reflection in daylight. They and ε are means over polarisations. The film is free-standing and has that mean ε, and the sunlight is AM1.5G. The sphere is far smaller than the wavelength, and a value for a range is a mean over photon energy.", "These are the figures of the magnetic order that is given, and can change much with that order. The plasma energy and colour can be far off if the moments are false. r²SCAN misplaces the f levels of La, so the transitions from or to them are unreliable.", "The lowest plasmon is taken as the first energy at which ε₁ rises through zero with an ε₂ under 2, or under 5 if that zero is sharp. The strongest peak of energy loss can lie far higher. Over 8 eV ε₁ often grazes zero, so the plasmon can be many eV wide, and another zero could have counted. Its energy hasn't been tested against measurement.", "The remaining notes are on the crystal's structure and ground state.", "r²SCAN can give a metal moments that are too large, or that the real one lacks, and can choose the wrong order."], "caution": "The crystal's structure or ground state is in some doubt; see the notes after the results.", "structure": {"origin_choice": 2, "cell": {"a": 6.286, "b": 8.865, "c": 9.366}, "sites": [["La", "8a", 0.125, 0.125, 0.125], ["Mn", "16g", 0.125, 0.125, 0.4916], ["C", "16f", 0.125, 0.4414, 0.125]], "relaxed_in": "r²SCAN", "starting_structure": "a calculated one from the Alexandria database"}, "values": {"unscreened_plasma_energy_of_free_electrons_eV": 2.13, "least_unscreened_plasma_energy_over_polarisations_eV": 1.93, "polarisation_of_plasmon_and_onset": "along c", "lowest_plasmon_eV": 11.87, "interband_onset_eV": null, "reflectance_percent": {"450 nm": 43, "550 nm": 46, "633 nm": 46, "650 nm": 47}, "permittivity_at_633_nm": {"ε1": 4.1, "ε2": 16}, "interband_ε2": {"0.5 eV": 58, "0.75 eV": 35, "1 eV": 24, "1.25 eV": 24, "1.5 eV": 19, "2 eV": 16, "3 eV": 11, "5 eV": 9.7}, "colour_CIELAB": {"L*": 74, "a*": 0, "b*": 3, "C*": 3}, "sunlight_absorbed_by_an_opaque_piece_percent": 50, "daylight_through_a_10_nm_film_percent": 29, "width_of_hyperbolic_range_eV": 0.0, "absorption_of_a_small_sphere_in_water_um2_per_um3": {"400 to 700 nm": 15, "700 to 1350 nm": 5.9}, "mean_interband_ε2_from_800_to_2500_nm": 30}, "ground_state": {"method": "r²SCAN", "program": "dft", "energy_above_hull_meV_per_atom": 93, "magnetic_order": "antiferromagnetic"}, "notes_on_the_results": {"notes": ["The free electrons' plasma energy is 2.13 eV (1.9 along a, 2.2 along b and 2.3 along c). The plasmon is given for light polarised along c, where the crystal conducts best. That polarisation's ε₁ first rises through zero at 0.99 eV, but with an ε₂ of 20 that is too damped to count as a plasmon. The lowest zero that is sharp, or has little loss, is the plasmon at 11.87 eV.", "For light polarised along c, the ε₂ of the transitions between bands is already over 1 at 0.3 eV, the lowest energy that is looked at, so no onset is given. A clear window, in which it stays under 1 just above the plasmon, is looked for only where the plasmon lies under 5 eV.", "At 633 nm, by axis, ε is 5.7 + 15i along a, 0.86 + 21i along b and 5.8 + 12i along c. Depending on the polarisation, it reflects 45% along a, 53% along b and 40% along c, a contrast of 13 points.", "The absorption of a small sphere of it in water has no strong, clear peak between 0.5 and 5 eV, but rises to 45 μm² per μm³ by 5 eV. The sphere's plasmon needs ε₁ near −3.5 and a small ε₂.", "From 0.3 eV, the lowest energy that is looked at, to 0.98 eV, ε₁ is negative for one polarisation and positive for another, and that is the widest of several such stretches. But to count as hyperbolic it has to be larger in size than ε₂ in both, and no such range is 0.05 eV wide. Within that stretch it comes nearest at 0.87 eV, where ε is 0.48 + 28i along a, 6.4 + 29i along b and −5.2 + 26i along c.", "The remaining notes are on the crystal's structure and ground state.", "Another structure of this formula, one from OQMD in space group I4/mmm, lies 30 meV per atom below the crystal."]}, "run_times": {"this_property": ["r²SCAN single point with independent-particle optics (10 atoms, 9×9×9 k-mesh, 136 bands, k·p interpolation between the k-points, spin-polarised): 1.9 min on 16 vCPUs (AMD EPYC)."]}}